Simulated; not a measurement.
{"material": "amorphous Zr₀.₉Sc₀.₁O₁.₉₅ on 4H-SiC", "family": "amorphous insulators on GaN and silicon carbide", "design": {"channel": "4H-SiC", "host": "Zr", "guest": "Sc", "share": 0.1, "nitrogen": 0}, "what": "one periodic stack of amorphous Zr₀.₉Sc₀.₁O₁.₉₅ and 4H-SiC(0001), with two interfaces", "formula": "Sc4Zr31C120H24O80Si120", "method": "Quenched from the melt with the learned potential PET-MAD, and partly relaxed in r²SCAN with the channel's inner planes held. The barriers use this stack's line-up, HSE06 edges for the channel, and dielectric-dependent PBE0 edges for the vibrating glass. The channel is two mirrored halves, whose backs are capped with hydrogen and face each other across a gap.", "check_against_measurements": {"summary": "Barriers for holes were compared with 18 photoemission values from three groups, mostly of simple oxides on GaN. A change of insulator within one group's values was 0.63 eV off, against 1.03 eV for predicting no change, but among the metal oxides alone it was hardly better than predicting no change. Barriers for electrons failed the same check (1.6 eV off, no better than no change), and oxynitrides, the interface's own dipole and the other properties are unchecked.", "properties": {"barrier for holes": {"bar": "missed, with an error in a change of 0.63 eV, where 0.5 was allowed and predicting no change gives 1.03", "least_change_taken_as_resolved": "0.65 eV"}}, "failed": {"barrier for electrons": "an error in a change of 1.63 eV, against a bar of 0.50 and 1.60 for predicting no change"}}, "known_limit": "Against 12 measured cases on GaN and SiC, ten of this method's conduction edges were within about 0.8 eV, as often high as low. MgO's was about 3 eV too low, and that of an oxide of Al and Ti 1.5 eV too high. So a change in the barrier for electrons between insulators was no better than predicting none.", "caveats": ["By our own rule, a cell is partly crystallised if its cations' strongest Bragg peak is over half a perfect crystal's. Glassy ones have 0.15 to 0.4 of it, and some lie between.", "The hybrid's gaps of these glasses can miss those of real films by about 2 eV either way. Silica's is 9.9 eV against a measured 8.9 (Afanas'ev and Stesmans, 2000), and MgO's barriers on GaN are 2.3 eV for holes and 0.1 for electrons, against a measured 1.2 and 2.8 (Supardan and colleagues, 2019)."], "quench_ps": 13.8, "partly_crystallised": false, "strongest_bragg_peak_of_the_cations": 0.208, "barriers_ev": {"electrons": 0.591, "holes": 1.892}, "r2scan_gap_at_one_k_point_ev": 2.827, "largest_force_left_ev_angstrom": 0.061, "structure_from_learned_potential": {"lattice_angstrom": [[9.228, 5.328, 0.0], [-9.228, 5.328, 0.0], [0.0, 0.0, 45.571]], "sites_fractional": [["Si", 0.0031, 0.5084, 0.6015], ["Si", 0.1687, 0.8411, 0.6025], ["Si", 0.0026, 0.0076, 0.6009], ["Si", 0.1673, 0.344, 0.5997], ["Si", 0.337, 0.6801, 0.6036], ["Si", 0.3392, 0.1739, 0.5994], ["Si", 0.503, 0.507, 0.6007], ["Si", 0.6711, 0.8411, 0.6016], ["Si", 0.5032, 0.0073, 0.6013], ["Si", 0.6685, 0.3433, 0.6011], ["Si", 0.8353, 0.6751, 0.6021], ["Si", 0.8348, 0.1738, 0.6013], ["C", 0.1695, 0.6752, 0.5882], ["C", 0.335, 0.0039, 0.5874], ["C", 0.1692, 0.1746, 0.5875], ["C", 0.3359, 0.5106, 0.5885], ["C", 0.5038, 0.8405, 0.5881], ["C", 0.5029, 0.3407, 0.5864], ["C", 0.6699, 0.674, 0.5875], ["C", 0.8368, 0.0077, 0.5874], ["C", 0.6687, 0.1744, 0.5879], ["C", 0.8362, 0.5087, 0.588], ["C", 0.0024, 0.8401, 0.5883], ["C", 0.9996, 0.3398, 0.587], ["Si", 0.1674, 0.6684, 0.5466], ["Si", 0.3334, 0.9999, 0.5461], ["Si", 0.1667, 0.1678, 0.5459], ["Si", 0.3339, 0.5025, 0.5465], ["Si", 0.5003, 0.8341, 0.5465], ["Si", 0.5007, 0.3345, 0.5456], ["Si", 0.6674, 0.6679, 0.5462], ["Si", 0.8338, 0.0012, 0.5461], ["Si", 0.6669, 0.1678, 0.5463], ["Si", 0.8338, 0.5016, 0.5464], ["Si", 0.0003, 0.834, 0.5464], ["Si", 0.9995, 0.3342, 0.5459], ["C", 0.1667, 0.5, 0.5324], ["C", 0.3333, 0.8333, 0.5324], ["C", 0.1667, 1.0, 0.5324], ["C", 0.3333, 0.3333, 0.5324], ["C", 0.5, 0.6667, 0.5324], ["C", 0.5, 0.1667, 0.5324], ["C", 0.6667, 0.5, 0.5324], ["C", 0.8333, 0.8333, 0.5324], ["C", 0.6667, 1.0, 0.5324], ["C", 0.8333, 0.3333, 0.5324], ["C", 0.0, 0.6667, 0.5324], ["C", 0.0, 0.1667, 0.5324], ["Si", 0.1667, 0.5, 0.4909], ["Si", 0.3333, 0.8333, 0.4909], ["Si", 0.1667, 1.0, 0.4909], ["Si", 0.3333, 0.3333, 0.4909], ["Si", 0.5, 0.6667, 0.4909], ["Si", 0.5, 0.1667, 0.4909], ["Si", 0.6667, 0.5, 0.4909], ["Si", 0.8333, 0.8333, 0.4909], ["Si", 0.6667, 1.0, 0.4909], ["Si", 0.8333, 0.3333, 0.4909], ["Si", 0.0, 0.6667, 0.4909], ["Si", 0.0, 0.1667, 0.4909], ["C", 0.1667, 0.6667, 0.477], ["C", 0.3333, 0.0, 0.477], ["C", 0.1667, 0.1667, 0.477], ["C", 0.3333, 0.5, 0.477], ["C", 0.5, 0.8333, 0.477], ["C", 0.5, 0.3333, 0.477], ["C", 0.6667, 0.6667, 0.477], ["C", 0.8333, 0.0, 0.477], ["C", 0.6667, 0.1667, 0.477], ["C", 0.8333, 0.5, 0.477], ["C", 0.0, 0.8333, 0.477], ["C", 0.0, 0.3333, 0.477], ["Si", 0.1667, 0.6667, 0.4356], ["Si", 0.3333, 0.0, 0.4356], ["Si", 0.1667, 0.1667, 0.4356], ["Si", 0.3333, 0.5, 0.4356], ["Si", 0.5, 0.8333, 0.4356], ["Si", 0.5, 0.3333, 0.4356], ["Si", 0.6667, 0.6667, 0.4356], ["Si", 0.8333, 0.0, 0.4356], ["Si", 0.6667, 0.1667, 0.4356], ["Si", 0.8333, 0.5, 0.4356], ["Si", 0.0, 0.8333, 0.4356], ["Si", 0.0, 0.3333, 0.4356], ["C", 1.0, 0.5, 0.4219], ["C", 0.1667, 0.8333, 0.4219], ["C", 0.0, 0.0, 0.4219], ["C", 0.1667, 0.3333, 0.4219], ["C", 0.3333, 0.6667, 0.4219], ["C", 0.3333, 0.1667, 0.4219], ["C", 0.5, 0.5, 0.4219], ["C", 0.6667, 0.8333, 0.4219], ["C", 0.5, 1.0, 0.4219], ["C", 0.6667, 0.3333, 0.4219], ["C", 0.8333, 0.6667, 0.4219], ["C", 0.8333, 0.1667, 0.4219], ["Si", 1.0, 0.5, 0.3803], ["Si", 0.1667, 0.8333, 0.3803], ["Si", 0.0, 0.0, 0.3803], ["Si", 0.1667, 0.3333, 0.3803], ["Si", 0.3333, 0.6667, 0.3803], ["Si", 0.3333, 0.1667, 0.3803], ["Si", 0.5, 0.5, 0.3803], ["Si", 0.6667, 0.8333, 0.3803], ["Si", 0.5, 1.0, 0.3803], ["Si", 0.6667, 0.3333, 0.3803], ["Si", 0.8333, 0.6667, 0.3803], ["Si", 0.8333, 0.1667, 0.3803], ["C", 0.1667, 0.6667, 0.3665], ["C", 0.3333, 0.0, 0.3665], ["C", 0.1667, 0.1667, 0.3665], ["C", 0.3333, 0.5, 0.3665], ["C", 0.5, 0.8333, 0.3665], ["C", 0.5, 0.3333, 0.3665], ["C", 0.6667, 0.6667, 0.3665], ["C", 0.8333, 0.0, 0.3665], ["C", 0.6667, 0.1667, 0.3665], ["C", 0.8333, 0.5, 0.3665], ["C", 0.0, 0.8333, 0.3665], ["C", 0.0, 0.3333, 0.3665], ["H", 0.1667, 0.6667, 0.343], ["H", 0.3333, 0.0, 0.343], ["H", 0.1667, 0.1667, 0.343], ["H", 0.3333, 0.5, 0.343], ["H", 0.5, 0.8333, 0.343], ["H", 0.5, 0.3333, 0.343], ["H", 0.6667, 0.6667, 0.343], ["H", 0.8333, 0.0, 0.343], ["H", 0.6667, 0.1667, 0.343], ["H", 0.8333, 0.5, 0.343], ["H", 0.0, 0.8333, 0.343], ["H", 0.0, 0.3333, 0.343], ["Si", 0.0011, 0.5043, 0.0015], ["Si", 0.1685, 0.8358, 0.9988], ["Si", 0.996, 0.999, 0.0001], ["Si", 0.1642, 0.3312, 0.999], ["Si", 0.329, 0.6669, 0.9984], ["Si", 0.3281, 0.1622, 0.0018], ["Si", 0.5016, 0.497, 0.9963], ["Si", 0.6628, 0.8297, 0.0005], ["Si", 0.5028, 0.0006, 0.0009], ["Si", 0.6704, 0.3343, 0.0012], ["Si", 0.8338, 0.6667, 0.9998], ["Si", 0.833, 0.1654, 0.0001], ["C", 0.1671, 0.6692, 0.0141], ["C", 0.3339, 0.9996, 0.0143], ["C", 0.1631, 0.1662, 0.0139], ["C", 0.3338, 0.4995, 0.011], ["C", 0.4964, 0.8299, 0.0138], ["C", 0.499, 0.3316, 0.0129], ["C", 0.6645, 0.6628, 0.0128], ["C", 0.8307, 0.9979, 0.0142], ["C", 0.6688, 0.1676, 0.0142], ["C", 0.8342, 0.5014, 0.0147], ["C", 0.0007, 0.8345, 0.013], ["C", 0.0005, 0.3345, 0.0133], ["Si", 0.1672, 0.6677, 0.0553], ["Si", 0.3333, 0.9996, 0.0554], ["Si", 0.1658, 0.1668, 0.0554], ["Si", 0.3339, 0.5002, 0.0541], ["Si", 0.4988, 0.8322, 0.0551], ["Si", 0.4999, 0.3336, 0.0549], ["Si", 0.6657, 0.6654, 0.0547], ["Si", 0.8328, 0.9995, 0.0553], ["Si", 0.6671, 0.1668, 0.0555], ["Si", 0.8336, 0.5004, 0.0557], ["Si", 0.0002, 0.8335, 0.0548], ["Si", 0.0003, 0.3335, 0.0551], ["C", 0.1667, 0.5, 0.0689], ["C", 0.3333, 0.8333, 0.0689], ["C", 0.1667, 1.0, 0.0689], ["C", 0.3333, 0.3333, 0.0689], ["C", 0.5, 0.6667, 0.0689], ["C", 0.5, 0.1667, 0.0689], ["C", 0.6667, 0.5, 0.0689], ["C", 0.8333, 0.8333, 0.0689], ["C", 0.6667, 1.0, 0.0689], ["C", 0.8333, 0.3333, 0.0689], ["C", 0.0, 0.6667, 0.0689], ["C", 0.0, 0.1667, 0.0689], ["Si", 0.1667, 0.5, 0.1105], ["Si", 0.3333, 0.8333, 0.1105], ["Si", 0.1667, 1.0, 0.1105], ["Si", 0.3333, 0.3333, 0.1105], ["Si", 0.5, 0.6667, 0.1105], ["Si", 0.5, 0.1667, 0.1105], ["Si", 0.6667, 0.5, 0.1105], ["Si", 0.8333, 0.8333, 0.1105], ["Si", 0.6667, 1.0, 0.1105], ["Si", 0.8333, 0.3333, 0.1105], ["Si", 0.0, 0.6667, 0.1105], ["Si", 0.0, 0.1667, 0.1105], ["C", 0.1667, 0.6667, 0.1243], ["C", 0.3333, 0.0, 0.1243], ["C", 0.1667, 0.1667, 0.1243], ["C", 0.3333, 0.5, 0.1243], ["C", 0.5, 0.8333, 0.1243], ["C", 0.5, 0.3333, 0.1243], ["C", 0.6667, 0.6667, 0.1243], ["C", 0.8333, 0.0, 0.1243], ["C", 0.6667, 0.1667, 0.1243], ["C", 0.8333, 0.5, 0.1243], ["C", 0.0, 0.8333, 0.1243], ["C", 0.0, 0.3333, 0.1243], ["Si", 0.1667, 0.6667, 0.1658], ["Si", 0.3333, 0.0, 0.1658], ["Si", 0.1667, 0.1667, 0.1658], ["Si", 0.3333, 0.5, 0.1658], ["Si", 0.5, 0.8333, 0.1658], ["Si", 0.5, 0.3333, 0.1658], ["Si", 0.6667, 0.6667, 0.1658], ["Si", 0.8333, 0.0, 0.1658], ["Si", 0.6667, 0.1667, 0.1658], ["Si", 0.8333, 0.5, 0.1658], ["Si", 0.0, 0.8333, 0.1658], ["Si", 0.0, 0.3333, 0.1658], ["C", 1.0, 0.5, 0.1795], ["C", 0.1667, 0.8333, 0.1795], ["C", 0.0, 0.0, 0.1795], ["C", 0.1667, 0.3333, 0.1795], ["C", 0.3333, 0.6667, 0.1795], ["C", 0.3333, 0.1667, 0.1795], ["C", 0.5, 0.5, 0.1795], ["C", 0.6667, 0.8333, 0.1795], ["C", 0.5, 1.0, 0.1795], ["C", 0.6667, 0.3333, 0.1795], ["C", 0.8333, 0.6667, 0.1795], ["C", 0.8333, 0.1667, 0.1795], ["Si", 1.0, 0.5, 0.221], ["Si", 0.1667, 0.8333, 0.221], ["Si", 0.0, 0.0, 0.221], ["Si", 0.1667, 0.3333, 0.221], ["Si", 0.3333, 0.6667, 0.221], ["Si", 0.3333, 0.1667, 0.221], ["Si", 0.5, 0.5, 0.221], ["Si", 0.6667, 0.8333, 0.221], ["Si", 0.5, 1.0, 0.221], ["Si", 0.6667, 0.3333, 0.221], ["Si", 0.8333, 0.6667, 0.221], ["Si", 0.8333, 0.1667, 0.221], ["C", 0.1667, 0.6667, 0.2348], ["C", 0.3333, 0.0, 0.2348], ["C", 0.1667, 0.1667, 0.2348], ["C", 0.3333, 0.5, 0.2348], ["C", 0.5, 0.8333, 0.2348], ["C", 0.5, 0.3333, 0.2348], ["C", 0.6667, 0.6667, 0.2348], ["C", 0.8333, 0.0, 0.2348], ["C", 0.6667, 0.1667, 0.2348], ["C", 0.8333, 0.5, 0.2348], ["C", 0.0, 0.8333, 0.2348], ["C", 0.0, 0.3333, 0.2348], ["H", 0.1667, 0.6667, 0.2583], ["H", 0.3333, 0.0, 0.2583], ["H", 0.1667, 0.1667, 0.2583], ["H", 0.3333, 0.5, 0.2583], ["H", 0.5, 0.8333, 0.2583], ["H", 0.5, 0.3333, 0.2583], ["H", 0.6667, 0.6667, 0.2583], ["H", 0.8333, 0.0, 0.2583], ["H", 0.6667, 0.1667, 0.2583], ["H", 0.8333, 0.5, 0.2583], ["H", 0.0, 0.8333, 0.2583], ["H", 0.0, 0.3333, 0.2583], ["O", 0.2278, 0.8585, 0.8462], ["O", 0.2743, 0.7058, 0.8093], ["Zr", 0.915, 0.215, 0.7716], ["O", 0.8382, 0.657, 0.9642], ["O", 0.8344, 0.8039, 0.8471], ["Zr", 0.5016, 0.5731, 0.9018], ["O", 0.1533, 0.3254, 0.9616], ["Zr", 0.6674, 0.1204, 0.8247], ["O", 0.8087, 0.3059, 0.7982], ["O", 0.5264, 0.4692, 0.867], ["O", 0.9089, 0.9069, 0.6928], ["O", 0.0181, 0.1912, 0.6835], ["O", 0.002, 0.5515, 0.7445], ["O", 0.8322, 0.1732, 0.6377], ["Zr", 0.2056, 0.6995, 0.733], ["O", 0.4308, 0.0929, 0.9185], ["O", 0.6898, 0.8553, 0.6371], ["O", 0.6079, 0.3518, 0.6946], ["O", 0.1967, 0.0714, 0.6918], ["O", 0.9538, 0.0405, 0.909], ["Zr", 0.2828, 0.4034, 0.7768], ["O", 0.9793, 0.5715, 0.8195], ["Zr", 0.4919, 0.2855, 0.9391], ["O", 0.6504, 0.484, 0.8186], ["O", 0.8351, 0.1565, 0.9643], ["O", 0.5702, 0.9229, 0.7608], ["Zr", 0.3261, 0.7242, 0.8563], ["O", 0.5834, 0.6347, 0.6928], ["Zr", 0.3206, 0.0861, 0.7793], ["Zr", 0.3918, 0.546, 0.7109], ["O", 0.4081, 0.8043, 0.7073], ["Zr", 0.7835, 0.9889, 0.9377], ["O", 0.9189, 0.6664, 0.9026], ["O", 0.9407, 0.3974, 0.9145], ["O", 0.6667, 0.352, 0.637], ["Zr", 0.8156, 0.4371, 0.7211], ["O", 0.2317, 0.1332, 0.7457], ["Zr", 0.9998, 0.8021, 0.673], ["O", 0.9929, 0.0077, 0.9638], ["O", 0.0928, 0.3535, 0.7991], ["O", 0.3101, 0.1542, 0.9655], ["Zr", 0.3227, 0.0137, 0.8792], ["Zr", 0.9029, 0.8323, 0.8899], ["O", 0.4085, 0.4157, 0.7403], ["O", 0.0973, 0.2876, 0.7457], ["O", 0.531, 0.9035, 0.8267], ["Zr", 0.6167, 0.647, 0.835], ["O", 0.1374, 0.9602, 0.9034], ["Zr", 0.1228, 0.7754, 0.8068], ["Sc", 0.6501, 0.1956, 0.6648], ["O", 0.1911, 0.528, 0.6974], ["O", 0.3062, 0.6637, 0.9619], ["Zr", 0.8011, 0.5038, 0.7907], ["O", 0.0087, 0.0133, 0.6376], ["Zr", 0.1511, 0.1137, 0.9312], ["Zr", 0.0399, 0.3933, 0.6689], ["O", 0.5049, 0.6949, 0.8664], ["Zr", 0.7369, 0.2413, 0.8938], ["O", 0.159, 0.7856, 0.6954], ["Zr", 0.4701, 0.7656, 0.7901], ["Zr", 0.1441, 0.476, 0.937], ["Zr", 0.6529, 0.528, 0.6681], ["O", 0.8304, 0.0724, 0.8075], ["Zr", 0.8222, 0.001, 0.6664], ["O", 0.4578, 0.0713, 0.6902], ["O", 0.426, 0.5622, 0.8073], ["O", 0.5167, 0.5091, 0.6359], ["O", 0.8486, 0.3383, 0.6851], ["O", 0.6605, 0.8293, 0.9648], ["O", 0.341, 0.1754, 0.6349], ["O", 0.7768, 0.2195, 0.7394], ["O", 0.3441, 0.3574, 0.6862], ["O", 0.5591, 0.171, 0.8619], ["Sc", 0.0104, 0.4116, 0.8328], ["O", 0.3102, 0.5461, 0.9105], ["O", 0.5036, 0.4771, 0.96], ["O", 0.6804, 0.3441, 0.9651], ["O", 0.8565, 0.6117, 0.6919], ["O", 0.671, 0.3847, 0.9107], ["O", 0.3322, 0.2926, 0.9156], ["O", 0.3471, 0.2762, 0.7987], ["O", 0.0065, 0.5148, 0.965], ["O", 0.5038, 0.0135, 0.6374], ["O", 0.239, 0.8502, 0.7654], ["O", 0.3409, 0.7093, 0.6392], ["O", 0.6857, 0.0371, 0.689], ["O", 0.6866, 0.0539, 0.9092], ["Zr", 0.5796, 0.0376, 0.7272], ["Zr", 0.8944, 0.9123, 0.7974], ["O", 0.676, 0.7738, 0.7978], ["O", 0.1237, 0.9743, 0.8022], ["O", 0.7078, 0.7583, 0.909], ["O", 0.3329, 0.6143, 0.7532], ["O", 0.159, 0.3461, 0.636], ["Zr", 0.3953, 0.2174, 0.7135], ["Sc", 0.3531, 0.8787, 0.9393], ["Sc", 0.0523, 0.0984, 0.7237], ["O", 0.1673, 0.5315, 0.8593], ["O", 0.1681, 0.847, 0.6393], ["O", 0.3383, 0.8312, 0.8949], ["O", 0.2939, 0.1579, 0.8568], ["O", 0.5006, 0.1505, 0.8072], ["O", 0.9117, 0.727, 0.7877], ["Zr", 0.2007, 0.1992, 0.6591], ["O", 0.013, 0.5074, 0.637], ["O", 0.4732, 0.1359, 0.7454], ["O", 0.1837, 0.8444, 0.9631], ["O", 0.5103, 0.9981, 0.9656], ["Zr", 0.4692, 0.2893, 0.8369], ["Zr", 0.8546, 0.5257, 0.9354], ["Zr", 0.3489, 0.8601, 0.6685], ["O", 0.838, 0.6814, 0.6388], ["O", 0.7004, 0.4474, 0.7532], ["O", 0.9177, 0.0157, 0.759], ["O", 0.8324, 0.2515, 0.8556]]}, "structure_after_r2scan": {"lattice_angstrom": [[9.228, 5.328, 0.0], [-9.228, 5.328, 0.0], [0.0, 0.0, 45.571]], "sites_fractional": [["Si", 0.0027, 0.5015, 0.6018], ["Si", 0.1678, 0.8346, 0.6023], ["Si", 0.0001, 0.9994, 0.6004], ["Si", 0.1671, 0.3369, 0.6], ["Si", 0.336, 0.6727, 0.6031], ["Si", 0.3392, 0.1682, 0.5996], ["Si", 0.5026, 0.501, 0.601], ["Si", 0.6688, 0.8341, 0.6011], ["Si", 0.5016, 0.0005, 0.6011], ["Si", 0.6679, 0.3368, 0.6012], ["Si", 0.8343, 0.6682, 0.6021], ["Si", 0.8342, 0.1675, 0.6014], ["C", 0.1683, 0.669, 0.5883], ["C", 0.3341, 0.9987, 0.5874], ["C", 0.1684, 0.1682, 0.5877], ["C", 0.3353, 0.5042, 0.5886], ["C", 0.5024, 0.8347, 0.5878], ["C", 0.5025, 0.3353, 0.5865], ["C", 0.669, 0.6681, 0.5875], ["C", 0.8352, 0.0018, 0.5874], ["C", 0.668, 0.1687, 0.5881], ["C", 0.8359, 0.5027, 0.5882], ["C", 0.0013, 0.8336, 0.5882], ["C", 0.9998, 0.3341, 0.5873], ["Si", 0.1671, 0.6672, 0.5466], ["Si", 0.3332, 0.999, 0.5461], ["Si", 0.1667, 0.1668, 0.546], ["Si", 0.3338, 0.5014, 0.5466], ["Si", 0.5001, 0.8332, 0.5464], ["Si", 0.5007, 0.3338, 0.5457], ["Si", 0.6672, 0.6668, 0.5462], ["Si", 0.8336, 0.0004, 0.546], ["Si", 0.6668, 0.1669, 0.5463], ["Si", 0.8338, 0.5006, 0.5465], ["Si", 0.0001, 0.8328, 0.5463], ["Si", 0.9995, 0.3333, 0.546], ["C", 0.1667, 0.5, 0.5324], ["C", 0.3333, 0.8333, 0.5324], ["C", 0.1667, 1.0, 0.5324], ["C", 0.3333, 0.3333, 0.5324], ["C", 0.5, 0.6667, 0.5324], ["C", 0.5, 0.1667, 0.5324], ["C", 0.6667, 0.5, 0.5324], ["C", 0.8333, 0.8333, 0.5324], ["C", 0.6667, 1.0, 0.5324], ["C", 0.8333, 0.3333, 0.5324], ["C", 0.0, 0.6667, 0.5324], ["C", 0.0, 0.1667, 0.5324], ["Si", 0.1667, 0.5, 0.4909], ["Si", 0.3333, 0.8333, 0.4909], ["Si", 0.1667, 1.0, 0.4909], ["Si", 0.3333, 0.3333, 0.4909], ["Si", 0.5, 0.6667, 0.4909], ["Si", 0.5, 0.1667, 0.4909], ["Si", 0.6667, 0.5, 0.4909], ["Si", 0.8333, 0.8333, 0.4909], ["Si", 0.6667, 1.0, 0.4909], ["Si", 0.8333, 0.3333, 0.4909], ["Si", 0.0, 0.6667, 0.4909], ["Si", 0.0, 0.1667, 0.4909], ["C", 0.1667, 0.6667, 0.477], ["C", 0.3333, 0.0, 0.477], ["C", 0.1667, 0.1667, 0.477], ["C", 0.3333, 0.5, 0.477], ["C", 0.5, 0.8333, 0.477], ["C", 0.5, 0.3333, 0.477], ["C", 0.6667, 0.6667, 0.477], ["C", 0.8333, 0.0, 0.477], ["C", 0.6667, 0.1667, 0.477], ["C", 0.8333, 0.5, 0.477], ["C", 0.0, 0.8333, 0.477], ["C", 0.0, 0.3333, 0.477], ["Si", 0.1667, 0.6667, 0.4356], ["Si", 0.3333, 0.0, 0.4356], ["Si", 0.1667, 0.1667, 0.4356], ["Si", 0.3333, 0.5, 0.4356], ["Si", 0.5, 0.8333, 0.4356], ["Si", 0.5, 0.3333, 0.4356], ["Si", 0.6667, 0.6667, 0.4356], ["Si", 0.8333, 0.0, 0.4356], ["Si", 0.6667, 0.1667, 0.4356], ["Si", 0.8333, 0.5, 0.4356], ["Si", 0.0, 0.8333, 0.4356], ["Si", 0.0, 0.3333, 0.4356], ["C", 1.0, 0.5, 0.4219], ["C", 0.1667, 0.8333, 0.4219], ["C", 0.0, 0.0, 0.4219], ["C", 0.1667, 0.3333, 0.4219], ["C", 0.3333, 0.6667, 0.4219], ["C", 0.3333, 0.1667, 0.4219], ["C", 0.5, 0.5, 0.4219], ["C", 0.6667, 0.8333, 0.4219], ["C", 0.5, 1.0, 0.4219], ["C", 0.6667, 0.3333, 0.4219], ["C", 0.8333, 0.6667, 0.4219], ["C", 0.8333, 0.1667, 0.4219], ["Si", 1.0, 0.5, 0.3803], ["Si", 0.1667, 0.8333, 0.3803], ["Si", 0.0, 0.0, 0.3803], ["Si", 0.1667, 0.3333, 0.3803], ["Si", 0.3333, 0.6667, 0.3803], ["Si", 0.3333, 0.1667, 0.3803], ["Si", 0.5, 0.5, 0.3803], ["Si", 0.6667, 0.8333, 0.3803], ["Si", 0.5, 1.0, 0.3803], ["Si", 0.6667, 0.3333, 0.3803], ["Si", 0.8333, 0.6667, 0.3803], ["Si", 0.8333, 0.1667, 0.3803], ["C", 0.1667, 0.6667, 0.3665], ["C", 0.3333, 0.0, 0.3665], ["C", 0.1667, 0.1667, 0.3665], ["C", 0.3333, 0.5, 0.3665], ["C", 0.5, 0.8333, 0.3665], ["C", 0.5, 0.3333, 0.3665], ["C", 0.6667, 0.6667, 0.3665], ["C", 0.8333, 0.0, 0.3665], ["C", 0.6667, 0.1667, 0.3665], ["C", 0.8333, 0.5, 0.3665], ["C", 0.0, 0.8333, 0.3665], ["C", 0.0, 0.3333, 0.3665], ["H", 0.1667, 0.6667, 0.343], ["H", 0.3333, 0.0, 0.343], ["H", 0.1667, 0.1667, 0.343], ["H", 0.3333, 0.5, 0.343], ["H", 0.5, 0.8333, 0.343], ["H", 0.5, 0.3333, 0.343], ["H", 0.6667, 0.6667, 0.343], ["H", 0.8333, 0.0, 0.343], ["H", 0.6667, 0.1667, 0.343], ["H", 0.8333, 0.5, 0.343], ["H", 0.0, 0.8333, 0.343], ["H", 0.0, 0.3333, 0.343], ["Si", 0.9985, 0.5016, 0.0014], ["Si", 0.1659, 0.8354, 0.9986], ["Si", 0.9974, 0.9993, 0.0004], ["Si", 0.1632, 0.3312, 0.0], ["Si", 0.3268, 0.6643, 0.9983], ["Si", 0.3259, 0.1605, 0.0031], ["Si", 0.4981, 0.4916, 0.9964], ["Si", 0.6623, 0.8285, 1.0], ["Si", 0.4996, 0.9998, 0.0005], ["Si", 0.6671, 0.3314, 0.0019], ["Si", 0.8321, 0.6639, 0.9989], ["Si", 0.8328, 0.1656, 0.0008], ["C", 0.1649, 0.668, 0.0136], ["C", 0.3315, 0.9971, 0.0147], ["C", 0.162, 0.1659, 0.0146], ["C", 0.3334, 0.4989, 0.0114], ["C", 0.4958, 0.8294, 0.013], ["C", 0.4971, 0.3293, 0.0138], ["C", 0.6631, 0.6611, 0.012], ["C", 0.8302, 0.9967, 0.014], ["C", 0.6666, 0.1651, 0.0144], ["C", 0.8322, 0.4994, 0.0145], ["C", 0.9984, 0.8324, 0.0128], ["C", 0.9991, 0.3339, 0.014], ["Si", 0.1667, 0.6675, 0.055], ["Si", 0.3329, 0.9988, 0.0555], ["Si", 0.1653, 0.1667, 0.0557], ["Si", 0.3341, 0.5003, 0.0542], ["Si", 0.4987, 0.832, 0.0548], ["Si", 0.4996, 0.3331, 0.0552], ["Si", 0.6655, 0.665, 0.0543], ["Si", 0.8327, 0.9991, 0.0553], ["Si", 0.6666, 0.1662, 0.0555], ["Si", 0.8334, 0.5002, 0.0556], ["Si", 0.9997, 0.8329, 0.0547], ["Si", 0.9999, 0.3335, 0.0553], ["C", 0.1667, 0.5, 0.0689], ["C", 0.3333, 0.8333, 0.0689], ["C", 0.1667, 1.0, 0.0689], ["C", 0.3333, 0.3333, 0.0689], ["C", 0.5, 0.6667, 0.0689], ["C", 0.5, 0.1667, 0.0689], ["C", 0.6667, 0.5, 0.0689], ["C", 0.8333, 0.8333, 0.0689], ["C", 0.6667, 1.0, 0.0689], ["C", 0.8333, 0.3333, 0.0689], ["C", 0.0, 0.6667, 0.0689], ["C", 0.0, 0.1667, 0.0689], ["Si", 0.1667, 0.5, 0.1105], ["Si", 0.3333, 0.8333, 0.1105], ["Si", 0.1667, 1.0, 0.1105], ["Si", 0.3333, 0.3333, 0.1105], ["Si", 0.5, 0.6667, 0.1105], ["Si", 0.5, 0.1667, 0.1105], ["Si", 0.6667, 0.5, 0.1105], ["Si", 0.8333, 0.8333, 0.1105], ["Si", 0.6667, 1.0, 0.1105], ["Si", 0.8333, 0.3333, 0.1105], ["Si", 0.0, 0.6667, 0.1105], ["Si", 0.0, 0.1667, 0.1105], ["C", 0.1667, 0.6667, 0.1243], ["C", 0.3333, 0.0, 0.1243], ["C", 0.1667, 0.1667, 0.1243], ["C", 0.3333, 0.5, 0.1243], ["C", 0.5, 0.8333, 0.1243], ["C", 0.5, 0.3333, 0.1243], ["C", 0.6667, 0.6667, 0.1243], ["C", 0.8333, 0.0, 0.1243], ["C", 0.6667, 0.1667, 0.1243], ["C", 0.8333, 0.5, 0.1243], ["C", 0.0, 0.8333, 0.1243], ["C", 0.0, 0.3333, 0.1243], ["Si", 0.1667, 0.6667, 0.1658], ["Si", 0.3333, 0.0, 0.1658], ["Si", 0.1667, 0.1667, 0.1658], ["Si", 0.3333, 0.5, 0.1658], ["Si", 0.5, 0.8333, 0.1658], ["Si", 0.5, 0.3333, 0.1658], ["Si", 0.6667, 0.6667, 0.1658], ["Si", 0.8333, 0.0, 0.1658], ["Si", 0.6667, 0.1667, 0.1658], ["Si", 0.8333, 0.5, 0.1658], ["Si", 0.0, 0.8333, 0.1658], ["Si", 0.0, 0.3333, 0.1658], ["C", 1.0, 0.5, 0.1795], ["C", 0.1667, 0.8333, 0.1795], ["C", 0.0, 0.0, 0.1795], ["C", 0.1667, 0.3333, 0.1795], ["C", 0.3333, 0.6667, 0.1795], ["C", 0.3333, 0.1667, 0.1795], ["C", 0.5, 0.5, 0.1795], ["C", 0.6667, 0.8333, 0.1795], ["C", 0.5, 1.0, 0.1795], ["C", 0.6667, 0.3333, 0.1795], ["C", 0.8333, 0.6667, 0.1795], ["C", 0.8333, 0.1667, 0.1795], ["Si", 1.0, 0.5, 0.221], ["Si", 0.1667, 0.8333, 0.221], ["Si", 0.0, 0.0, 0.221], ["Si", 0.1667, 0.3333, 0.221], ["Si", 0.3333, 0.6667, 0.221], ["Si", 0.3333, 0.1667, 0.221], ["Si", 0.5, 0.5, 0.221], ["Si", 0.6667, 0.8333, 0.221], ["Si", 0.5, 1.0, 0.221], ["Si", 0.6667, 0.3333, 0.221], ["Si", 0.8333, 0.6667, 0.221], ["Si", 0.8333, 0.1667, 0.221], ["C", 0.1667, 0.6667, 0.2348], ["C", 0.3333, 0.0, 0.2348], ["C", 0.1667, 0.1667, 0.2348], ["C", 0.3333, 0.5, 0.2348], ["C", 0.5, 0.8333, 0.2348], ["C", 0.5, 0.3333, 0.2348], ["C", 0.6667, 0.6667, 0.2348], ["C", 0.8333, 0.0, 0.2348], ["C", 0.6667, 0.1667, 0.2348], ["C", 0.8333, 0.5, 0.2348], ["C", 0.0, 0.8333, 0.2348], ["C", 0.0, 0.3333, 0.2348], ["H", 0.1667, 0.6667, 0.2583], ["H", 0.3333, 0.0, 0.2583], ["H", 0.1667, 0.1667, 0.2583], ["H", 0.3333, 0.5, 0.2583], ["H", 0.5, 0.8333, 0.2583], ["H", 0.5, 0.3333, 0.2583], ["H", 0.6667, 0.6667, 0.2583], ["H", 0.8333, 0.0, 0.2583], ["H", 0.6667, 0.1667, 0.2583], ["H", 0.8333, 0.5, 0.2583], ["H", 0.0, 0.8333, 0.2583], ["H", 0.0, 0.3333, 0.2583], ["O", 0.203, 0.8084, 0.8465], ["O", 0.2621, 0.6617, 0.811], ["Zr", 0.9027, 0.1763, 0.7708], ["O", 0.836, 0.649, 0.9634], ["O", 0.8141, 0.7651, 0.8459], ["Zr", 0.464, 0.5121, 0.8999], ["O", 0.1538, 0.332, 0.9635], ["Zr", 0.6523, 0.0789, 0.8241], ["O", 0.7968, 0.267, 0.7976], ["O", 0.4939, 0.4184, 0.8637], ["O", 0.8956, 0.8842, 0.6924], ["O", 0.0116, 0.1709, 0.6833], ["O", 0.9941, 0.5251, 0.7443], ["O", 0.8324, 0.1641, 0.6379], ["Zr", 0.1984, 0.6675, 0.7314], ["O", 0.3633, 0.0574, 0.92], ["O", 0.6826, 0.8426, 0.6367], ["O", 0.6018, 0.3299, 0.6941], ["O", 0.1811, 0.0361, 0.6897], ["O", 0.9372, 0.9863, 0.9103], ["Zr", 0.2717, 0.365, 0.7763], ["O", 0.9669, 0.53, 0.8183], ["Zr", 0.4801, 0.2672, 0.9404], ["O", 0.6392, 0.4432, 0.8186], ["O", 0.8401, 0.163, 0.9651], ["O", 0.5604, 0.8971, 0.7623], ["Zr", 0.3022, 0.6763, 0.8584], ["O", 0.5748, 0.6032, 0.6938], ["Zr", 0.3065, 0.0453, 0.778], ["Zr", 0.3828, 0.5105, 0.7111], ["O", 0.4021, 0.7883, 0.7073], ["Zr", 0.7977, 0.9964, 0.9398], ["O", 0.9104, 0.6286, 0.9017], ["O", 0.9249, 0.3711, 0.9153], ["O", 0.6662, 0.3418, 0.6372], ["Zr", 0.8098, 0.4186, 0.7203], ["O", 0.2187, 0.0931, 0.7439], ["Zr", 0.9987, 0.7883, 0.673], ["O", 0.9992, 0.0085, 0.9641], ["O", 0.081, 0.3106, 0.7986], ["O", 0.3061, 0.1476, 0.9673], ["Zr", 0.301, 0.9701, 0.8768], ["Zr", 0.8753, 0.7847, 0.889], ["O", 0.3987, 0.3788, 0.7402], ["O", 0.0863, 0.2536, 0.7448], ["O", 0.5201, 0.8657, 0.8269], ["Zr", 0.5986, 0.604, 0.834], ["O", 0.1107, 0.9064, 0.8988], ["Zr", 0.1101, 0.7339, 0.806], ["Sc", 0.6431, 0.1797, 0.665], ["O", 0.1856, 0.5035, 0.6973], ["O", 0.3019, 0.6616, 0.9619], ["Zr", 0.7883, 0.4638, 0.7905], ["O", 0.0012, 0.9973, 0.6372], ["Zr", 0.155, 0.0548, 0.9307], ["Zr", 0.0327, 0.3727, 0.6681], ["O", 0.4752, 0.642, 0.8636], ["Zr", 0.7329, 0.2228, 0.8924], ["O", 0.1514, 0.7591, 0.6949], ["Zr", 0.4564, 0.7307, 0.7899], ["Zr", 0.132, 0.4615, 0.9367], ["Zr", 0.6524, 0.5098, 0.6671], ["O", 0.8182, 0.0339, 0.8073], ["Zr", 0.8154, 0.9842, 0.6659], ["O", 0.4508, 0.0512, 0.6899], ["O", 0.4151, 0.5227, 0.805], ["O", 0.5146, 0.499, 0.6363], ["O", 0.8429, 0.318, 0.6852], ["O", 0.665, 0.8317, 0.964], ["O", 0.3417, 0.1675, 0.6351], ["O", 0.7681, 0.187, 0.7391], ["O", 0.3306, 0.324, 0.6868], ["O", 0.5432, 0.1347, 0.8621], ["Sc", 0.9962, 0.3687, 0.8315], ["O", 0.2951, 0.5349, 0.9096], ["O", 0.4952, 0.4589, 0.9606], ["O", 0.6714, 0.3353, 0.9658], ["O", 0.8524, 0.5944, 0.6923], ["O", 0.6519, 0.3489, 0.9109], ["O", 0.3222, 0.2775, 0.9163], ["O", 0.3319, 0.2342, 0.7976], ["O", 0.0001, 0.5078, 0.9647], ["O", 0.5, 0.0015, 0.6373], ["O", 0.2342, 0.8121, 0.766], ["O", 0.3385, 0.6958, 0.6389], ["O", 0.6765, 0.0164, 0.6883], ["O", 0.6857, 0.0425, 0.9108], ["Zr", 0.5704, 0.008, 0.7275], ["Zr", 0.8787, 0.8726, 0.7971], ["O", 0.6606, 0.7364, 0.7969], ["O", 0.1111, 0.932, 0.8013], ["O", 0.6732, 0.6713, 0.9052], ["O", 0.3227, 0.5814, 0.7522], ["O", 0.1583, 0.3319, 0.6364], ["Zr", 0.386, 0.186, 0.7125], ["Sc", 0.3472, 0.8614, 0.9395], ["Sc", 0.0405, 0.0674, 0.7228], ["O", 0.1367, 0.4869, 0.8611], ["O", 0.1665, 0.8364, 0.6392], ["O", 0.3408, 0.8115, 0.8952], ["O", 0.2756, 0.1179, 0.8556], ["O", 0.4821, 0.1037, 0.8067], ["O", 0.8966, 0.6867, 0.7881], ["Zr", 0.19, 0.1747, 0.6583], ["O", 0.0109, 0.4955, 0.6374], ["O", 0.4641, 0.1064, 0.7449], ["O", 0.1773, 0.8507, 0.9624], ["O", 0.5002, 0.0022, 0.9649], ["Zr", 0.4527, 0.2471, 0.8358], ["Zr", 0.8377, 0.5022, 0.9359], ["Zr", 0.3442, 0.8428, 0.6678], ["O", 0.8365, 0.6706, 0.6389], ["O", 0.6895, 0.4129, 0.7527], ["O", 0.908, 0.9806, 0.7586], ["O", 0.8194, 0.213, 0.8545]]}, "definitions": "The barrier for holes is the channel's valence edge less the insulator's, and that for electrons is the insulator's conduction edge less the channel's. By our own rule, the glass's valence edge passes over one filled level for every 20 anions, which in oxides usually puts it 0.2 to 0.7 eV under the highest, and with nitrogen can put it further. Its conduction edge passes over up to as many empty levels that are spread over fewer than ten atoms.", "run_times": ["r²SCAN and HSE06 on the channel's crystal (8 atoms): 8 s on 16 vCPUs (Intel Xeon).", "melt, quench and vibrations of the glass with PET-MAD, 6 runs (103 atoms): 1,187 to 2,094 s each on 4 vCPUs (AMD EPYC, Intel Xeon).", "r²SCAN relaxation of the glass in the DFT code, 6 runs (103 atoms): 127 to 1,680 s each on 16 vCPUs (AMD EPYC, Intel Xeon).", "levels of the glass in the DFT code, once with HSE06 and twice with dielectric-dependent PBE0, 6 runs (103 atoms): 206 to 635 s each on 16 vCPUs (AMD EPYC, Intel Xeon).", "melt and quench of the insulator on the channel with PET-MAD, 10 runs (283 atoms): 1,147 to 2,979 s each on 16 vCPUs (AMD EPYC).", "r²SCAN relaxation of the stack in the DFT code, 10 runs (379 atoms): 227 to 601 s each on 16 vCPUs (Intel Xeon)."]}